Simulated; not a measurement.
{"formula": "TaCo3Ga2", "space_group": "P-3m1", "property": "magnetic ground state among collinear orders", "method": {"name": "r²SCAN", "program": "dft", "known_error": "On metals of V to Ni other than oxides and halides in our tests, it told rightly whether a magnet has a net moment or is an antiferromagnet in 82 of 96, made strong magnets' net moments 14% too large on average, and gave moments to 13 of 22 that have no magnetic order. Its competing phases and elements may have used one too. Put on one zero, their energies agreed within 0.13 meV per atom in nine of ten, but about one magnetic run in fifty ended in another state."}, "notes": ["The moments are spins alone, and a site's is that within a sphere whose radius is about 0.4 of its atom's shortest bond.", "A label such as Co1 counts that element's sites, in the structure's order.", "The values with spin–orbit coupling rest on a further run, with no atom moved and the spins started along c. All the others leave it out.", "The polarisation is averaged over about 0.1 eV.", "Moments that are too large can reverse the polarisation's sign, as they do in iron.", "r²SCAN puts the magnetic metals Cr, Fe and Co too low in energy beside many of their compounds, so one that has been made can seem unstable, most of all where that element is among its competing phases.", "In our tests r²SCAN made most magnetic metals' net moments too large, a few by over half. A weak moment can be several times too large, and even a large one may not be real."], "caution": "Some of these results are doubtful; see the notes after them.", "values": {"magnetic_order": "ferromagnetic", "kind_of_order_is_decided_in_this_method": true, "net_moment_μB_per_formula_unit": 2.05, "magnetisation_T": 0.32, "site_moments_μB": {"Ta": -0.16, "Co1": 0.91, "Co2": 0.87}, "spin_polarisation_at_fermi_level_percent": 47, "with_spin_orbit": {"sizes_of_spin_moments_μB": {"Ta": 0.16, "Co": 0.89}, "net_spin_moment_μB_per_formula_unit": 2.06}, "without_it_on_the_same_k_points": {"sizes_of_spin_moments_μB": {"Ta": 0.16, "Co": 0.89}, "net_spin_moment_μB_per_formula_unit": 2.06}, "list_of_orders": [{"order": "parallel spins", "energy_meV_per_magnetic_atom": 0}, {"order": "spins opposed in all of the Co2–Co2 pairs at 2.92 Å, none of the Co1–Co2 pairs at 2.93 Å and none of the Co2–Co2 pairs at 4.16 Å", "energy_meV_per_magnetic_atom": 26}, {"order": "spins opposed in 1/6 of the Co2–Co2 pairs at 2.92 Å, 1/6 of the Co1–Co2 pairs at 2.93 Å and 1/3 of the Co2–Co2 pairs at 4.16 Å", "energy_meV_per_magnetic_atom": 30}]}, "structure": {"cell": {"a": 4.126, "c": 5.093}, "sites": [["Ta", "1a", 0, 0, 0], ["Co", "1b", 0, 0, 0.5], ["Co", "2d", "1/3", "2/3", 0.1654], ["Ga", "2d", "1/3", "2/3", 0.6655]], "relaxed_in": "r²SCAN", "starting_structure": "a calculated one from the Alexandria database"}, "ground_state": {"method": "r²SCAN", "program": "dft", "energy_above_hull_meV_per_atom": 34}, "notes_on_the_results": {"notes": ["By their coarse meshes of k-points, the list's energies can be several meV off.", "This is the lowest state found from 12 collinear starts. The list's distances and energies, per Co, are from rougher runs with fewer k-points, on the structure relaxed from parallel spins. With the two compared states relaxed and with the full k-points, the best other state of short period (spins opposed in 1/3 of the Co2–Co2 pairs at 2.92 Å, 1/3 of Co1–Co2 at 2.93 Å and 2/3 of Co2–Co2 at 4.16 Å) lies 49 meV per Co higher. An order that turns over less often, as with two layers up and two down, or unevenly, as with one spin in four, lies closer to parallel spins, at +22 meV per Co with the full k-points, but isn't counted as the best other state. At least one more order whose period is longer than the shortest in its direction lies closer too, and isn't counted either. The list leaves out further states, from +54 up.", "It isn't a half-metal: the minority spin has a gap of 0.90 eV, but the Fermi level lies 0.05 eV below it."]}}